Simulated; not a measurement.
{"formula": "Y2SeS", "space_group": "R-3m", "property": "orbital make-up of the electronic states", "method": {"name": "r²SCAN, with Löwdin's projections of the states", "program": "our DFT code", "known_error": "In our tests on 61 crystals, our DFT code and VASP agreed within 0.05 eV on a centre and 1 point on a share nine times in ten, but another choice of orbitals often changes a share by 10 to 60% of itself, and typically moves a centre by 0.1 eV, or by 0.3 for an early metal's d and 0.7 for a metal's p."}, "notes": ["Our DFT code projects the states on free atoms' orbitals, made orthogonal by Löwdin's method, and our own script averages over energy, so counts and shares are approximate.", "A shell's centre is the mean energy of the middle 80% of its filled states, over all its element's atoms, and its marks are the means around their 10% and 90% points. Its count includes its share of the bonds, so a formally empty shell has one too.", "Energies are from the Fermi level, and states are counted down to −17 eV. A shell may have gaps between its marks, so its centre is a mean and needn't be a level. Weight in a distant band can pull a mark far out, and the centre too.", "Densities of states are of both spins, and are converged to about 5%, except beside narrow peaks and in dips. Those at the Fermi level are averaged over about 0.1 eV, so beside a steep edge they take in its tail.", "The rest of the states lies in shells that aren't named, such as most elements' outer s, or in no orbital, as between the atoms. Most metals' empty p shells aren't projected on, so their neighbours' counts and shares take in part of that weight.", "The d shell of Y is wide enough to take in part of the neighbours' states, so its weight in the filled states and at the Fermi level can be too high.", "These states are calculated without spin–orbit coupling, which would split Se 4p."], "caution": "The crystal's structure or ground state is in some doubt; see the notes after the results.", "values": {"filled_shells": {"Y 4d": {"electrons_per_atom": 2.2, "centre_eV": null, "lower_mark_eV": null, "upper_mark_eV": -0.4}, "Se 4p": {"electrons_per_atom": 4.7, "centre_eV": -4.91, "lower_mark_eV": -6.3, "upper_mark_eV": -4.0}, "S 3p": {"electrons_per_atom": 4.6, "centre_eV": -5.79, "lower_mark_eV": -6.7, "upper_mark_eV": -4.8}}, "states_at_the_fermi_level_per_eV_per_atom": 0.33, "mean_states_per_eV_per_atom_in_ranges_from_the_fermi_level": {"−1.5 to 0 eV": 0.29, "−0.3 to 0 eV": 0.34, "0 to 0.3 eV": 0.4, "0 to 1.5 eV": 0.58}, "shares_at_the_fermi_level_percent": {"Y 4d": 84, "Se 4p": 5, "S 3p": 3, "the rest": 8}, "states_at_the_fermi_level_per_eV_per_atom_of_its_element": {"Y 4d": 0.56, "Se 4p": 0.065, "S 3p": 0.042}}, "structure": {"cell": {"a": 3.979, "c": 19.748}, "sites": [["Y", "6c", 0, 0, 0.2408], ["Se", "3a", 0, 0, 0], ["S", "3b", 0, 0, 0.5]], "relaxed_in": "r²SCAN", "starting_structure": "a calculated one from the Alexandria database"}, "ground_state": {"method": "r²SCAN", "program": "our DFT code", "energy_above_hull_meV_per_atom": 0, "magnetic_order": "none"}, "notes_on_the_results": {"notes": ["Part of Y 4d lies far down, among the s bands, which pull its lower mark down to −11.2 eV, and can pull its centre too, which comes out at −3.92 eV, so neither is given as a value.", "Within 1.5 eV of the Fermi level the density of states, per eV and atom and averaged over about 0.1 eV, is highest (0.89) at the upper end of that range. Within 1.5 eV of the Fermi level it is lowest (0.15) at the lower end of that range.", "The remaining notes are on the crystal's structure and ground state.", "Learned potentials relaxed some other structures of this formula and put them higher, and DFT didn't calculate them, so one may still be lower."]}, "run_times": {"this_property": ["Our DFT code, r²SCAN single point with density of states (4 atoms, 11×11×11 k-mesh, 19×19×19 k-mesh for the density of states): 8 s on 16 vCPUs (AMD EPYC)."]}}